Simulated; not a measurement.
{"formula": "TlVCl3", "space_group": "P6_3/mmc", "property": "refractive index and optical absorption", "method": {"name": "r²SCAN+U+rVV10 by independent particles, moved to HSE06's gap, without excitons, local fields, phonons or spin–orbit coupling", "program": "dft", "known_error": "We have no test on magnets, and in our tests on 54 other crystals with direct gaps over 1.2 eV, it missed the refractive index measured below the gap by 3% on average."}, "notes": ["In a magnet one shift for all transitions is crude, and those within an ion's own shell, which colour many such crystals, are missing. If p, d or f levels of Tl form a band edge, spin–orbit coupling mixes them, which can brighten a weak or forbidden transition, though not one that parity forbids.", "Spin–orbit coupling, which is left out, narrows the band gap by an estimated 0.50 eV, and may move the onsets by as much. A solar cell's efficiency could be far from this one.", "The onsets share the error of HSE06's gap. In our tests on 44 magnetic insulators of 3d metals, HSE06 missed the measured gap, mostly an edge of absorption, by 0.7 eV on average, and was usually too wide.", "The remaining notes are on the crystal's structure and ground state.", "In our tests on five chlorides and bromides, the gap in r²SCAN with a U was up to 1.5 eV too narrow.", "With spin–orbit coupling a gap in r²SCAN+U+rVV10 is usually too narrow, so it needn't be nearer the real one than the gap without.", "r²SCAN+U+rVV10 can choose the wrong magnetic order, or give one to a crystal that really has none."], "caution": "Some of these results are doubtful; see the notes after them.", "values": {"refractive_index_at_long_wavelengths": 1.99, "electronic_permittivity": 3.96, "refractive_index_at_589_nm": 2.04, "refractive_index_at_589_nm_by_polarisation": {"across c": 2.03, "along c": 2.06}, "birefringence_at_long_wavelengths": 0.023, "birefringence_at_589_nm": 0.027, "abbe_number": 26, "onset_of_direct_absorption_at_1_per_μm_eV": 3.69, "onset_above_band_gap_eV": 0.18, "onset_of_direct_absorption_at_10_per_μm_eV": 5.0, "direct_absorption_at_589_nm_per_μm": 0, "efficiency_of_an_ideal_solar_cell_0.5_μm_thick_by_direct_absorption_percent": 0.6}, "structure": {"cell": {"a": 6.887, "c": 5.932}, "sites": [["Tl", "2c", "1/3", "2/3", 0.25], ["V", "2a", 0, 0, 0], ["Cl", "6h", 0.8341, 0.6682, 0.25]], "relaxed_in": "r²SCAN+U+rVV10 (U = 1 eV on V)", "starting_structure": "a calculated one from the Materials Project"}, "ground_state": {"method": "r²SCAN+U+rVV10", "program": "dft", "energy_above_hull_meV_per_atom": 0, "magnetic_order": "antiferromagnetic"}, "notes_on_the_results": {"notes": ["Every transition is moved up by 0.79 eV, which makes the least direct gap 3.58 eV, as in HSE06. The band gap in HSE06 is 3.51 eV, and without phonons nothing is absorbed between the two.", "The transition across r²SCAN+U+rVV10's least direct gap is forbidden or nearly so: its Kane energy 2|p|²/m is under 0.01 eV. The first transition at that point whose mean Kane energy is 1 eV or more lies 2.23 eV higher.", "The polarisations' onsets lie close together: their spread, from where one reaches 1 per μm to where all do, is 0.08 eV.", "Up to 11 eV, the mean ε₂, smoothed by 0.1 eV, has peaks of 0.72 at 4.3 eV, 1.5 at 5.1 eV, 7.8 at 7.2 eV and 8.5 at 7.9 eV.", "The order of its spins splits polarisations that the given structure makes alike, so the spread of the onsets is unsure, and the birefringence may owe something to that order."]}, "run_times": {"this_property": ["HSE06 single point with band energies (20 atoms, 18 k-points, bands at 8 k-points, spin-polarised): 46 s on 16 vCPUs (AMD EPYC).", "r²SCAN+U+rVV10 single point with independent-particle optics (20 atoms, 80 k-points, 40-point k-mesh for the optics, 204 bands, k·p interpolation between the k-points, spin-polarised): 60 s on 16 vCPUs (AMD EPYC).", "r²SCAN+U+rVV10 single point with independent-particle optics (20 atoms, 80 k-points, 1 k-point for the optics, 60 empty bands, spin-polarised): 26 s on 16 vCPUs (AMD EPYC).", "Together these used 35 vCPU-minutes."]}}